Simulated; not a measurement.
{"material": "amorphous SiO₂/largely crystalline HfO₂ with an oxide layer of 50% Ca and 50% U", "family": "dipole layers between amorphous silica and largely crystalline hafnia", "design": {"dopant": "U", "codopant": "Ca", "share": 50}, "added_cations_1e14_per_cm2": {"Ca": 3.63, "U": 3.63}, "method": "Learned potentials made this structure. NEP89 quenched the two films, and PET-MAD relaxed them, and then, with every mass set to 25 u, melted the middle of the stack at 5000 K, held it at 3200 K for 4.5 ps, cooled it to 1400 K in 9 ps and then to 100 K, and relaxed it. r²SCAN at 500 eV (PAW, Γ point, dipole correction) then relaxed it for up to 12 steps, towards 0.12 eV/Å. Atoms tagged 0 stayed where the potentials put them, and those tagged 2 moved as one body. The undoped stacks' and crystalline oxides' values were calculated beforehand in the DFT code, with the same PAW files. A threshold shift is the vacuum step of a blank, which is the same stack with a layer of HfO₂, less this stack's.", "check_against_measurements": "This method missed its check: for six elements, differences between mean shifts were 0.32 V off, where 0.25 was allowed and predicting no change gives 0.44. That supports a large change's direction, and not its size. The other quantities are unchecked. No measured shift was compared for Ca. No measured shift was compared for U.", "limits": "There is no silicon channel, gate metal or fixed charge, and the layer was put at the interface by hand. The potentials have no explicit long-range electrostatics. PET-MAD's energies favour large dipoles more than r²SCAN's do, so it probably exaggerates differences between layers. The slab's free faces can set its gap. The melt's height is fixed by an assumed volume for each oxide, which the added thickness mostly repeats.", "note": "This is one small glass. Its step scatters from glass to glass by 0.6 to 1.2 V, depending on the layer, so only the mean of many is a prediction. A state's shares are as the DFT code divides it among the atoms, and another division would give other shares.", "zero_of_the_shifts": "The blank only adds HfO₂ to HfO₂, which should shift nothing, yet its vacuum step lies 0.26 ± 0.05 V from that of the stack with no layer, for an unknown cause. So the zero of these shifts is unsure by about that much, and those from the blank were mostly more negative than the measured ones.", "threshold_shift_of_all_cells_V": {"mean": -0.321, "standard_error": 0.074, "cells": 124, "mean_from_the_stack_with_no_layer": -0.041}, "r2SCAN": {"vacuum_step_hafnia_less_silica_eV": -1.276, "slab_gap_eV": 1.402, "highest_filled_state_shares": {"O": 0.93, "Si": 0.04, "Hf": 0.0, "Ca": 0.01, "U": 0.01}, "lowest_empty_state_shares": {"O": 0.1, "Si": 0.0, "Hf": 0.01, "Ca": 0.0, "U": 0.89}, "threshold_shift_V": -0.565, "largest_force_left_eV_per_angstrom": 0.099, "dopants": {"Ca": {"effective_coordination_number": 4.78, "oxygen_bond_angstrom": 2.36, "share_of_its_oxygens_on_Si": 0.47, "share_of_its_oxygens_on_Hf": 0.53}, "U": {"effective_coordination_number": 4.65, "oxygen_bond_angstrom": 2.025, "share_of_its_oxygens_on_Si": 0.1, "share_of_its_oxygens_on_Hf": 0.76}}, "Si_O_Si_bridges": 42, "oxygens_on_one_Si": 12, "O_O_bonds": 0}, "structure_from_the_learned_potentials": {"cell_angstrom": [10.5, 10.5, 30.0], "elements": "O Si O Si O O Si Si O Si O Si O O O O Si O O O O Si Si O O O Si O O O O O Si O O O O Si O O O O Si O O Si Si Si O O O Si O O Si O O O O O O Si Si O O O O O Si Si Si Si O Hf O O Hf O O O Hf Hf O O O Hf O Hf O Hf O O Hf O O O O Hf O O O O O Hf Hf O O Hf Hf O O Hf Hf O Hf O O Hf O O O O O O O O Hf O Hf O Hf O O O O O O Hf O O O Hf Hf Hf O O O Ca O O U Ca O O O U O U O O Ca O O U O Ca O O", "tags": "001110000111110001010111100110010101011101101011111100110110000000000011112222222112121111212222121111112121222222222121111222211122121211112111111111111111111111111111", "positions_angstrom": [[10.264, 2.8, 5.672], [2.263, 7.018, 7.217], [5.119, 8.792, 16.856], [8.118, 0.073, 14.764], [1.571, 4.629, 11.972], [3.798, 2.827, 8.462], [10.419, 5.594, 7.712], [8.931, 3.667, 6.181], [3.517, 6.931, 6.214], [6.53, 7.922, 17.047], [4.39, 1.149, 10.319], [3.518, 2.525, 10.071], [8.194, 4.2, 11.495], [6.412, 10.092, 10.974], [2.628, 7.058, 8.797], [5.298, 7.05, 8.037], [6.586, 6.3, 8.63], [7.397, 1.819, 12.04], [7.691, 7.498, 8.695], [8.816, 6.635, 10.893], [1.378, 5.684, 7.033], [9.494, 8.711, 16.612], [6.691, 0.382, 12.358], [8.986, 2.249, 9.967], [0.519, 0.26, 11.302], [4.754, 1.205, 6.52], [3.985, 2.627, 6.857], [2.688, 7.255, 15.947], [1.7, 1.752, 13.322], [5.816, 10.239, 8.491], [1.142, 0.468, 6.302], [7.088, 6.085, 12.858], [9.658, 3.0, 8.742], [4.16, 8.926, 10.181], [2.437, 2.69, 6.309], [3.946, 3.888, 10.913], [10.167, 6.987, 8.489], [7.569, 5.683, 11.392], [3.359, 6.59, 11.248], [7.823, 10.116, 13.233], [7.506, 3.908, 5.395], [1.665, 8.49, 10.81], [5.145, 10.233, 9.994], [3.308, 9.922, 7.612], [9.396, 4.418, 14.982], [5.055, 7.336, 6.45], [0.581, 9.584, 10.219], [9.065, 7.526, 9.564], [6.466, 5.755, 10.163], [5.325, 0.325, 13.221], [9.594, 8.955, 10.083], [3.087, 4.99, 11.807], [1.452, 8.335, 6.709], [1.031, 9.946, 8.709], [3.0, 7.781, 10.189], [2.013, 2.189, 10.606], [5.306, 8.948, 6.227], [1.071, 7.022, 13.698], [7.951, 8.891, 17.275], [5.923, 6.235, 5.585], [10.247, 4.506, 8.894], [1.723, 9.815, 7.287], [6.281, 4.722, 6.156], [6.855, 5.044, 7.645], [4.933, 3.802, 6.228], [8.547, 2.899, 7.564], [9.44, 5.187, 6.491], [0.447, 2.175, 8.157], [0.943, 2.064, 6.588], [4.836, 10.209, 7.185], [1.046, 1.708, 11.864], [8.653, 2.677, 11.493], [2.806, 9.466, 14.294], [4.281, 3.867, 19.172], [0.771, 6.319, 24.542], [0.766, 8.76, 24.603], [9.52, 2.372, 24.181], [2.516, 6.368, 22.583], [4.266, 6.317, 24.54], [2.517, 1.12, 22.599], [2.516, 7.614, 24.172], [9.195, 2.952, 16.209], [7.945, 5.226, 20.916], [9.517, 9.093, 22.79], [8.96, 1.422, 14.983], [6.019, 2.372, 24.181], [9.791, 3.004, 18.428], [5.897, 1.158, 20.428], [0.715, 2.428, 20.653], [2.598, 1.239, 20.455], [6.014, 6.372, 22.582], [0.947, 10.456, 20.969], [0.77, 4.955, 23.065], [2.517, 3.838, 22.784], [7.768, 8.76, 24.605], [0.768, 3.517, 24.6], [4.312, 7.62, 20.293], [9.517, 7.616, 24.174], [6.038, 10.08, 19.104], [4.233, 10.375, 20.868], [5.929, 4.897, 19.07], [0.728, 2.477, 16.353], [3.937, 0.897, 15.876], [1.173, 3.617, 17.987], [4.268, 10.207, 23.081], [0.146, 5.636, 18.44], [9.52, 6.368, 22.586], [7.882, 9.144, 19.491], [7.769, 10.208, 23.084], [6.019, 3.843, 22.786], [7.769, 1.075, 24.558], [2.518, 2.37, 24.181], [0.768, 10.207, 23.082], [9.521, 3.838, 22.782], [7.771, 4.954, 23.063], [0.771, 1.073, 24.558], [4.266, 8.759, 24.602], [9.621, 6.463, 20.498], [4.269, 1.073, 24.557], [7.379, 3.056, 16.973], [2.586, 10.29, 18.947], [5.739, 3.16, 14.781], [7.775, 7.702, 20.814], [6.019, 9.097, 22.794], [7.771, 3.517, 24.596], [6.018, 1.124, 22.599], [6.017, 7.615, 24.172], [9.58, 7.975, 19.05], [6.152, 6.302, 20.391], [6.682, 0.223, 15.549], [4.267, 4.954, 23.065], [2.517, 9.093, 22.79], [7.574, 2.442, 20.228], [9.518, 1.119, 22.6], [2.625, 5.176, 18.793], [7.766, 6.32, 24.536], [6.829, 6.907, 15.859], [0.72, 9.266, 19.357], [0.856, 7.752, 20.758], [0.755, 5.232, 20.974], [4.267, 3.516, 24.597], [4.786, 9.912, 14.914], [4.251, 9.102, 19.008], [2.478, 6.445, 20.46], [9.146, 9.357, 15.155], [4.296, 2.446, 20.735], [5.368, 2.002, 18.507], [1.624, 0.662, 15.331], [3.634, 5.344, 13.349], [9.488, 0.1, 19.229], [1.341, 6.612, 17.185], [0.956, 3.925, 13.99], [4.186, 5.176, 20.944], [2.538, 2.496, 18.828], [4.693, 7.837, 14.006], [5.54, 2.355, 16.485], [4.313, 3.857, 17.043], [9.408, 1.958, 20.354], [9.883, 7.184, 16.268], [6.424, 7.536, 18.639], [8.752, 6.528, 14.437], [10.12, 2.539, 12.193], [1.478, 4.853, 16.293], [2.843, 7.482, 13.716], [7.661, 0.02, 21.009], [5.629, 5.458, 14.46], [2.294, 7.823, 18.692], [0.355, 9.378, 17.195]]}, "structure_after_r2SCAN": {"cell_angstrom": [10.5, 10.5, 30.0], "elements": "O Si O Si O O Si Si O Si O Si O O O O Si O O O O Si Si O O O Si O O O O O Si O O O O Si O O O O Si O O Si Si Si O O O Si O O Si O O O O O O Si Si O O O O O Si Si Si Si O Hf O O Hf O O O Hf Hf O O O Hf O Hf O Hf O O Hf O O O O Hf O O O O O Hf Hf O O Hf Hf O O Hf Hf O Hf O O Hf O O O O O O O O Hf O Hf O Hf O O O O O O Hf O O O Hf Hf Hf O O O Ca O O U Ca O O O U O U O O Ca O O U O Ca O O", "tags": "001110000111110001010111100110010101011101101011111100110110000000000011112222222112121111212222121111112121222222222121111222211122121211112111111111111111111111111111", "positions_angstrom": [[10.264, 2.8, 5.672], [2.263, 7.018, 7.217], [5.628, 8.737, 16.671], [8.56, -0.103, 14.515], [1.729, 4.67, 11.844], [3.798, 2.827, 8.462], [10.419, 5.594, 7.712], [8.931, 3.667, 6.181], [3.517, 6.931, 6.214], [7.053, 7.888, 16.831], [4.477, 1.141, 10.34], [3.598, 2.496, 10.053], [8.35, 4.209, 11.397], [6.573, 10.106, 10.872], [2.628, 7.058, 8.797], [5.298, 7.05, 8.037], [6.586, 6.3, 8.63], [7.53, 1.863, 12.054], [7.691, 7.498, 8.695], [8.836, 6.66, 10.899], [1.378, 5.684, 7.033], [9.996, 8.591, 16.276], [6.942, 0.365, 12.246], [9.038, 2.191, 9.953], [0.628, 0.218, 11.321], [4.754, 1.205, 6.52], [3.985, 2.627, 6.857], [3.323, 6.908, 15.715], [1.894, 1.734, 13.253], [5.816, 10.239, 8.491], [1.142, 0.468, 6.302], [7.213, 5.954, 12.888], [9.658, 3.0, 8.742], [4.238, 8.93, 10.204], [2.437, 2.69, 6.309], [4.091, 3.848, 10.861], [10.167, 6.987, 8.489], [7.63, 5.652, 11.379], [3.533, 6.588, 11.171], [8.177, 10.099, 12.971], [7.506, 3.908, 5.395], [1.738, 8.463, 10.802], [5.224, 10.235, 10.001], [3.308, 9.922, 7.612], [9.913, 4.247, 14.83], [5.055, 7.336, 6.45], [0.633, 9.552, 10.224], [9.072, 7.538, 9.561], [6.502, 5.744, 10.17], [5.603, 0.245, 13.134], [9.638, 8.944, 10.105], [3.253, 4.987, 11.688], [1.452, 8.335, 6.709], [1.031, 9.946, 8.709], [3.075, 7.791, 10.154], [2.093, 2.168, 10.566], [5.306, 8.948, 6.227], [1.418, 6.945, 13.74], [8.48, 8.836, 16.997], [5.923, 6.235, 5.585], [10.247, 4.506, 8.894], [1.723, 9.815, 7.287], [6.281, 4.722, 6.156], [6.855, 5.044, 7.645], [4.933, 3.802, 6.228], [8.547, 2.899, 7.564], [9.44, 5.187, 6.491], [0.447, 2.175, 8.157], [0.943, 2.064, 6.588], [4.836, 10.209, 7.185], [1.157, 1.677, 11.83], [8.79, 2.686, 11.468], [3.139, 9.375, 14.283], [4.885, 3.962, 18.846], [1.391, 6.39, 24.237], [1.386, 8.831, 24.299], [10.14, 2.443, 23.876], [3.136, 6.439, 22.278], [4.886, 6.388, 24.236], [3.138, 1.191, 22.294], [3.136, 7.685, 23.868], [9.694, 2.768, 16.014], [8.548, 5.297, 20.612], [10.137, 9.164, 22.486], [9.528, 1.136, 14.889], [6.639, 2.443, 23.876], [10.104, 2.841, 18.234], [6.513, 1.288, 20.132], [1.355, 2.614, 20.054], [3.196, 1.34, 20.124], [6.634, 6.443, 22.278], [1.399, 10.644, 20.599], [1.39, 5.026, 22.76], [3.137, 3.909, 22.479], [8.388, 8.832, 24.301], [1.388, 3.588, 24.295], [4.855, 7.707, 19.993], [10.137, 7.687, 23.869], [6.652, 10.161, 18.834], [4.838, 10.483, 20.556], [6.56, 4.949, 18.779], [1.202, 2.365, 16.367], [4.374, 0.797, 15.788], [1.59, 3.498, 18.003], [4.888, 10.278, 22.777], [0.604, 5.518, 18.279], [10.14, 6.439, 22.282], [8.458, 9.143, 19.186], [8.389, 10.279, 22.779], [6.639, 3.914, 22.481], [8.389, 1.146, 24.254], [3.138, 2.441, 23.877], [1.388, 10.278, 22.777], [10.141, 3.909, 22.477], [8.391, 5.026, 22.758], [1.391, 1.144, 24.253], [4.886, 8.83, 24.297], [10.211, 6.477, 20.19], [4.889, 1.144, 24.252], [7.818, 3.006, 16.535], [3.144, 10.305, 18.683], [5.998, 3.027, 14.474], [8.38, 7.773, 20.552], [6.639, 9.168, 22.489], [8.391, 3.588, 24.291], [6.638, 1.195, 22.294], [6.637, 7.686, 23.868], [10.174, 7.972, 18.74], [6.757, 6.331, 20.118], [7.132, 0.077, 15.313], [4.887, 5.025, 22.76], [3.137, 9.164, 22.486], [8.222, 2.525, 20.129], [10.139, 1.19, 22.296], [3.142, 5.192, 18.539], [8.386, 6.391, 24.232], [7.269, 6.803, 15.706], [1.296, 9.286, 19.018], [1.474, 7.872, 20.465], [1.388, 5.322, 20.696], [4.887, 3.586, 24.293], [5.165, 9.8, 14.792], [4.864, 9.192, 18.751], [3.071, 6.519, 20.186], [9.506, 9.073, 14.788], [4.892, 2.542, 20.442], [5.973, 2.106, 18.249], [1.946, 0.573, 15.231], [3.809, 5.28, 13.252], [10.056, 0.075, 18.823], [1.859, 6.46, 16.97], [1.482, 3.937, 13.907], [4.797, 5.262, 20.623], [3.254, 2.517, 18.44], [5.039, 7.804, 13.808], [5.973, 2.291, 16.196], [5.003, 4.024, 16.705], [10.006, 1.77, 20.072], [10.374, 7.042, 16.069], [6.99, 7.584, 18.433], [9.088, 6.311, 14.264], [10.259, 2.525, 12.144], [1.97, 4.698, 16.188], [3.177, 7.444, 13.583], [8.357, 0.104, 20.67], [5.772, 5.367, 14.584], [2.774, 7.809, 18.315], [0.827, 9.364, 16.796]]}, "run_times": ["melt and quench of 2 cells with the learned potential PET-MAD, 64 runs (168 atoms): 3,967 to 7,503 s each on 4 vCPUs (AMD EPYC).", "r²SCAN relaxation, 128 runs (168 atoms): 435 to 2,648 s each on 16 vCPUs (AMD EPYC, Intel Xeon).", "HSE06 single point, 4 runs (168 atoms): 721 to 2,052 s each on 16 vCPUs (AMD EPYC, Intel Xeon)."]}